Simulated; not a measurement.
{"formula": "La4Sb2O", "space_group": "I4/mmm", "property": "electric field gradients and quadrupole couplings", "method": {"name": "r²SCAN+rVV10", "program": "dft", "known_error": "In our tests on 74 crystals, 83 quadrupole couplings of various elements lay typically 10% from the measured ones, and within 25% four times in five, though small ones can be far off."}, "notes": ["The gradients are for atoms at rest. Vzz is the tensor's principal value of largest size. A coupling is the size of eQVzz/h, for the isotope's tabulated quadrupole moment Q (Stone, IAEA, INDC(NDS)-0833, 2021). A site's number counts its element's sites in the structure's order.", "Spin–orbit coupling is left out, which can move the gradients at and beside Sb. In our tests it moved some heavy elements' by next to nothing, and Bi's in Bi₂Se₃ by over half."], "caution": "Some of these results are doubtful; see the notes after them.", "values": {"sites": {"La1": {"Vzz_1e21_V_per_m2": -20.9, "asymmetry": 0.57, "isotope": "139La", "quadrupole_coupling_size_MHz": 104, "highest_NQR_line_MHz": 21.6}, "La2": {"Vzz_1e21_V_per_m2": 1.6, "asymmetry": 0.0, "isotope": "139La", "quadrupole_coupling_size_MHz": 7.96, "highest_NQR_line_MHz": 1.71}, "Sb": {"Vzz_1e21_V_per_m2": -3.62, "asymmetry": 0.0, "Vzz_axis": "along c (towards a neighbouring La)", "isotope": "121Sb", "quadrupole_coupling_size_MHz": 47.5, "highest_NQR_line_MHz": 14.2}, "O": {"Vzz_1e21_V_per_m2": 6.21, "asymmetry": 0.0, "isotope": "17O", "quadrupole_coupling_size_MHz": 3.84, "highest_NQR_line_MHz": 1.15}}}, "structure": {"cell": {"a": 4.773, "c": 17.682}, "sites": [["La", "4c", 0, 0.5, 0], ["La", "4e", 0, 0, 0.1757], ["Sb", "4e", 0, 0, 0.3612], ["O", "2a", 0, 0, 0]], "relaxed_in": "r²SCAN+rVV10", "starting_structure": "a calculated one from the Alexandria database"}, "ground_state": {"method": "r²SCAN+rVV10", "program": "dft", "energy_above_hull_meV_per_atom": 78, "magnetic_order": "none"}, "notes_on_the_results": {"notes": ["By Löwdin's projections, Sb's p orbital along the axis of Vzz holds 1.27 electrons, and the two across it 1.27 each on average. These counts move charge from anions to cations, so they compare only between sites with like neighbours, and to about 0.03 electron. In our tests an imbalance of under 0.2 electron followed the gradient poorly.", "At La1, La2 and O, a coarser mesh of k-points may change the gradient by up to a quarter, or by 0.04 × 10²¹ V/m² where it is small."]}, "run_times": {"this_property": ["r²SCAN+rVV10 single point with electric field gradients, 2 runs (7 atoms): 11 s (1,125 k-points) and 12 s (1,944 k-points) on 16 vCPUs (AMD EPYC).", "r²SCAN+rVV10 single point (7 atoms, 512 k-points): 24 s on 4 vCPUs (AMD EPYC).", "Together these used 7.7 vCPU-minutes."]}}